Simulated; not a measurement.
{"material": "amorphous SiO₂/largely crystalline HfO₂ with an oxide layer of 50% Al and 50% P", "family": "dipole layers between amorphous silica and largely crystalline hafnia", "design": {"dopant": "P", "codopant": "Al", "share": 50}, "added_cations_1e14_per_cm2": {"Al": 3.63, "P": 3.63}, "method": "Learned potentials made this structure. NEP89 quenched the two films, and PET-MAD relaxed them, and then, with every mass set to 25 u, melted the middle of the stack at 5000 K, held it at 3200 K for 4.5 ps, cooled it to 1400 K in 9 ps and then to 100 K, and relaxed it. r²SCAN at 500 eV (PAW, Γ point, dipole correction) then relaxed it for up to 12 steps, towards 0.12 eV/Å. Atoms tagged 0 stayed where the potentials put them, and those tagged 2 moved as one body. The undoped stacks' and crystalline oxides' values were calculated beforehand in the DFT code, with the same PAW files. A threshold shift is the vacuum step of a blank, which is the same stack with a layer of HfO₂, less this stack's. In trials with P alone, no chain of bonds joined the silica to the hafnia in 3 of 16 cells. The shift of such a cell is that of two separate faces with the oxide between them, and not of a bonded gate stack.", "check_against_measurements": "This method missed its check: for six elements, differences between mean shifts were 0.32 V off, where 0.25 was allowed and predicting no change gives 0.44. That supports a large change's direction, and not its size. The other quantities are unchecked. Measured with Al alone, in other stacks: +40 mV for each 10¹⁴/cm² (Suarez-Segovia et al., IEEE Electron Device Letters), and +0.12 V for 0.56 nm of its oxide (Zheng et al., IEEE Transactions on Electron Devices, 2022). No measured shift was compared for P.", "limits": "There is no silicon channel, gate metal or fixed charge, and the layer was put at the interface by hand. The potentials have no explicit long-range electrostatics. PET-MAD's energies favour large dipoles more than r²SCAN's do, so it probably exaggerates differences between layers. The slab's free faces can set its gap. The melt's height is fixed by an assumed volume for each oxide, which the added thickness mostly repeats.", "note": "This is one small glass. Its step scatters from glass to glass by 0.6 to 1.2 V, depending on the layer, so only the mean of many is a prediction. A state's shares are as the DFT code divides it among the atoms, and another division would give other shares.", "zero_of_the_shifts": "The blank only adds HfO₂ to HfO₂, which should shift nothing, yet its vacuum step lies 0.26 ± 0.05 V from that of the stack with no layer, for an unknown cause. So the zero of these shifts is unsure by about that much, and those from the blank were mostly more negative than the measured ones. This layer's mean shift is negative from the blank and positive from the stack with no layer, so the calculation doesn't show which way it moves a threshold.", "threshold_shift_of_all_cells_V": {"mean": -0.025, "standard_error": 0.11, "cells": 124, "mean_from_the_stack_with_no_layer": 0.246}, "r2SCAN": {"vacuum_step_hafnia_less_silica_eV": -1.212, "slab_gap_eV": 3.541, "highest_filled_state_shares": {"Si": 0.0, "O": 0.95, "Hf": 0.04, "Al": 0.0, "P": 0.0}, "lowest_empty_state_shares": {"Si": 0.0, "O": 0.41, "Hf": 0.59, "Al": 0.0, "P": 0.0}, "threshold_shift_V": 0.052, "largest_force_left_eV_per_angstrom": 0.096, "dopants": {"Al": {"effective_coordination_number": 3.96, "oxygen_bond_angstrom": 1.763, "share_of_its_oxygens_on_Si": 0.25, "share_of_its_oxygens_on_Hf": 0.31}, "P": {"effective_coordination_number": 3.88, "oxygen_bond_angstrom": 1.534, "share_of_its_oxygens_on_Si": 0.07, "share_of_its_oxygens_on_Hf": 0.33}}, "Si_O_Si_bridges": 46, "oxygens_on_one_Si": 4, "O_O_bonds": 0}, "structure_from_the_learned_potentials": {"cell_angstrom": [10.5, 10.5, 30.0], "elements": "Si Si O O Si O Si O Si Si O O O O O O Si O O Si O O Si O O O O O Si O O O O Si O O Si Si O O Si O Si Si O O Si Si O O O O O O Si O O O O O O O Si O O Si O Si Si O O Si O O O O O O Hf O Hf O O O Hf O O O O O O O Hf O O Hf O O O Hf O Hf Hf Hf Hf O Hf O Hf Hf O Hf O O O O O Hf O O Hf Hf O O Hf Hf O O O O O O O O O Hf Hf O O O Hf O Hf Hf O O O Al O O Al O Al O P O O Al O O O P O O P O O P", "tags": "010100001110000111011110010011111110011000011100010101100011100111101110222111122111211111221222111121221221211221212112212121111211122211211112111111111111111111111111", "positions_angstrom": [[4.026, 0.804, 6.272], [8.092, 2.81, 12.252], [7.85, 9.579, 5.426], [7.32, 7.317, 10.005], [6.425, 9.243, 6.183], [7.815, 1.216, 8.64], [9.622, 6.257, 6.101], [5.628, 2.714, 8.919], [4.29, 8.115, 10.643], [2.974, 2.507, 10.977], [1.164, 6.646, 9.223], [0.784, 2.546, 5.581], [5.471, 4.987, 5.632], [0.204, 5.222, 5.4], [9.85, 6.064, 7.72], [4.883, 7.665, 9.164], [6.775, 1.92, 9.734], [10.43, 1.245, 10.4], [6.724, 6.075, 7.693], [6.153, 6.619, 9.106], [0.073, 4.128, 9.786], [3.707, 3.798, 10.383], [0.185, 2.871, 10.867], [9.876, 7.841, 5.754], [8.093, 5.905, 5.591], [4.199, 9.699, 10.966], [2.8, 4.302, 5.52], [1.184, 4.244, 7.594], [6.971, 7.548, 11.588], [7.713, 1.29, 12.612], [1.984, 9.489, 9.077], [2.437, 1.695, 9.676], [6.348, 6.481, 20.129], [4.775, 4.063, 9.207], [5.672, 5.246, 9.809], [3.598, 0.368, 7.805], [8.024, 10.09, 8.549], [1.542, 8.128, 9.882], [5.343, 7.511, 11.708], [4.524, 2.376, 6.116], [1.084, 0.961, 5.884], [5.212, 10.276, 5.799], [9.383, 9.387, 5.996], [8.162, 10.274, 12.855], [9.632, 3.14, 12.054], [3.934, 1.618, 11.929], [1.238, 4.073, 5.982], [2.177, 0.593, 8.594], [4.113, 4.438, 7.773], [5.414, 10.375, 13.287], [6.049, 7.687, 5.785], [2.777, 7.628, 10.804], [2.629, 0.649, 5.403], [6.097, 0.781, 10.678], [6.079, 9.542, 14.545], [6.734, 9.429, 7.786], [9.28, 9.691, 7.601], [1.032, 0.646, 7.472], [7.413, 3.017, 10.785], [1.596, 2.931, 11.668], [0.343, 8.815, 10.74], [10.432, 10.447, 5.302], [4.257, 4.004, 6.215], [7.761, 10.199, 14.503], [7.671, 3.623, 13.61], [9.992, 10.19, 10.832], [8.614, 9.816, 10.034], [0.467, 5.274, 8.614], [4.954, 0.358, 11.769], [7.418, 9.038, 12.155], [9.71, 10.247, 12.453], [6.55, 6.152, 6.098], [5.374, 9.798, 23.886], [7.84, 8.379, 22.543], [2.824, 9.922, 23.999], [10.367, 1.126, 15.562], [9.562, 9.082, 16.3], [0.002, 1.214, 21.956], [2.262, 3.134, 18.6], [10.347, 9.949, 24.042], [9.676, 1.375, 23.689], [3.66, 8.349, 17.925], [0.156, 8.382, 22.022], [8.52, 4.77, 17.722], [9.443, 4.712, 23.556], [9.104, 9.805, 19.619], [5.956, 1.494, 18.544], [0.159, 4.58, 21.908], [1.092, 6.409, 20.228], [5.298, 4.94, 21.927], [2.936, 6.579, 23.926], [7.864, 4.527, 22.372], [4.649, 1.213, 19.997], [0.439, 3.038, 23.835], [8.309, 6.404, 24.017], [6.596, 9.983, 22.316], [7.48, 5.476, 15.195], [5.457, 9.682, 16.007], [9.149, 6.561, 21.267], [2.278, 6.545, 18.416], [5.404, 1.323, 22.08], [5.061, 8.247, 19.75], [4.079, 8.261, 23.437], [1.769, 3.034, 22.31], [7.368, 10.348, 18.718], [2.592, 8.288, 22.023], [1.48, 9.985, 22.392], [5.632, 6.689, 17.072], [4.131, 1.075, 23.69], [10.06, 1.317, 19.941], [6.159, 10.092, 20.368], [9.501, 8.054, 23.594], [0.249, 6.464, 23.898], [5.319, 8.213, 21.809], [2.669, 4.826, 22.082], [9.359, 3.257, 19.432], [5.656, 1.765, 24.698], [4.776, 4.907, 19.95], [3.762, 9.846, 19.973], [8.526, 2.984, 24.398], [6.805, 6.353, 22.499], [9.913, 5.142, 19.993], [7.915, 0.894, 22.968], [1.219, 2.77, 20.249], [4.198, 4.962, 23.591], [7.161, 6.296, 18.244], [1.102, 10.124, 20.278], [6.349, 7.972, 14.415], [1.064, 8.239, 18.461], [3.355, 3.039, 23.76], [3.951, 3.084, 20.264], [0.731, 4.87, 18.188], [3.739, 6.691, 19.917], [5.427, 6.791, 23.873], [2.609, 1.17, 22.168], [1.562, 6.489, 22.328], [7.63, 2.876, 18.212], [8.033, 1.463, 19.838], [5.887, 4.318, 24.377], [3.116, 1.322, 18.6], [2.28, 9.906, 18.546], [6.694, 8.465, 18.488], [10.151, 8.155, 19.981], [6.716, 2.832, 23.458], [3.57, 7.882, 15.114], [9.536, 4.062, 15.361], [1.072, 8.152, 15.11], [10.048, 4.979, 16.833], [1.603, 2.617, 16.651], [6.322, 4.312, 18.802], [4.73, 8.075, 16.448], [3.372, 4.748, 18.402], [8.93, 0.157, 15.856], [10.024, 6.646, 16.365], [2.312, 7.006, 15.027], [7.628, 6.407, 12.464], [2.207, 6.315, 16.414], [7.64, 6.846, 14.124], [9.204, 7.681, 14.287], [0.407, 1.026, 18.078], [8.15, 0.898, 17.192], [8.011, 4.037, 15.09], [2.091, 6.162, 13.861], [7.312, 3.103, 16.059], [0.99, 1.214, 16.605], [1.967, 0.053, 16.528], [9.084, 6.872, 18.874], [10.096, 7.878, 15.504]]}, "structure_after_r2SCAN": {"cell_angstrom": [10.5, 10.5, 30.0], "elements": "Si Si O O Si O Si O Si Si O O O O O O Si O O Si O O Si O O O O O Si O O O O Si O O Si Si O O Si O Si Si O O Si Si O O O O O O Si O O O O O O O Si O O Si O Si Si O O Si O O O O O O Hf O Hf O O O Hf O O O O O O O Hf O O Hf O O O Hf O Hf Hf Hf Hf O Hf O Hf Hf O Hf O O O O O Hf O O Hf Hf O O Hf Hf O O O O O O O O O Hf Hf O O O Hf O Hf Hf O O O Al O O Al O Al O P O O Al O O O P O O P O O P", "tags": "010100001110000111011110010011111110011000011100010101100011100111101110222111122111211111221222111121221221211221212112212121111211122211211112111111111111111111111111", "positions_angstrom": [[4.026, 0.804, 6.272], [8.024, 2.81, 12.246], [7.85, 9.579, 5.426], [7.266, 7.349, 9.963], [6.425, 9.243, 6.183], [7.815, 1.216, 8.64], [9.622, 6.257, 6.101], [5.628, 2.714, 8.919], [4.236, 8.128, 10.557], [2.907, 2.535, 10.95], [1.128, 6.663, 9.223], [0.784, 2.546, 5.581], [5.471, 4.987, 5.632], [0.204, 5.222, 5.4], [9.85, 6.064, 7.72], [4.826, 7.642, 9.089], [6.766, 1.906, 9.722], [10.355, 1.271, 10.5], [6.724, 6.075, 7.693], [6.113, 6.616, 9.081], [0.038, 4.137, 9.79], [3.665, 3.808, 10.35], [0.122, 2.911, 10.913], [9.876, 7.841, 5.754], [8.093, 5.905, 5.591], [4.152, 9.719, 10.832], [2.8, 4.302, 5.52], [1.184, 4.244, 7.594], [6.89, 7.557, 11.535], [7.677, 1.286, 12.615], [1.962, 9.489, 9.062], [2.355, 1.728, 9.654], [5.792, 6.488, 20.104], [4.767, 4.056, 9.204], [5.652, 5.248, 9.805], [3.598, 0.368, 7.805], [8.024, 10.09, 8.549], [1.496, 8.145, 9.882], [5.267, 7.524, 11.632], [4.524, 2.376, 6.116], [1.084, 0.961, 5.884], [5.212, 10.276, 5.799], [9.383, 9.387, 5.996], [8.044, 10.25, 12.854], [9.565, 3.197, 12.104], [3.87, 1.622, 11.863], [1.238, 4.073, 5.982], [2.177, 0.593, 8.594], [4.113, 4.438, 7.773], [5.25, 10.355, 13.21], [6.049, 7.687, 5.785], [2.741, 7.634, 10.781], [2.629, 0.649, 5.403], [6.075, 0.777, 10.664], [5.846, 9.509, 14.482], [6.734, 9.429, 7.786], [9.28, 9.691, 7.601], [1.032, 0.646, 7.472], [7.401, 3.001, 10.762], [1.552, 2.975, 11.677], [0.339, 8.86, 10.771], [10.432, 10.447, 5.302], [4.257, 4.004, 6.215], [7.512, 10.166, 14.472], [7.437, 3.604, 13.552], [9.939, 10.201, 10.887], [8.594, 9.815, 10.039], [0.467, 5.274, 8.614], [4.873, 0.358, 11.687], [7.303, 9.045, 12.112], [9.605, 10.182, 12.502], [6.55, 6.152, 6.098], [4.768, 9.772, 23.842], [7.234, 8.353, 22.5], [2.218, 9.896, 23.956], [9.981, 1.092, 15.505], [9.204, 9.059, 16.327], [-0.615, 1.204, 21.899], [1.78, 3.121, 18.581], [9.741, 9.923, 23.999], [9.07, 1.349, 23.646], [3.23, 8.406, 17.867], [-0.445, 8.36, 21.978], [8.03, 4.783, 17.683], [8.837, 4.686, 23.513], [8.587, 9.786, 19.532], [5.46, 1.494, 18.477], [-0.442, 4.521, 21.853], [0.545, 6.381, 20.185], [4.7, 4.918, 21.885], [2.33, 6.553, 23.883], [7.258, 4.501, 22.329], [4.145, 1.205, 19.938], [-0.166, 3.012, 23.792], [7.703, 6.378, 23.974], [5.99, 9.957, 22.273], [7.137, 5.453, 15.127], [5.182, 9.652, 15.932], [8.604, 6.518, 21.231], [1.782, 6.522, 18.357], [4.798, 1.297, 22.037], [4.528, 8.254, 19.699], [3.473, 8.235, 23.394], [1.163, 3.008, 22.267], [6.855, 10.342, 18.659], [1.986, 8.262, 21.98], [0.874, 9.959, 22.349], [5.165, 6.674, 17.021], [3.525, 1.049, 23.647], [9.54, 1.278, 19.868], [5.634, 10.085, 20.302], [8.895, 8.028, 23.551], [-0.357, 6.438, 23.855], [4.713, 8.218, 21.766], [2.063, 4.8, 22.039], [8.888, 3.204, 19.297], [5.051, 1.739, 24.654], [4.261, 4.905, 19.893], [3.217, 9.846, 19.969], [7.92, 2.958, 24.355], [6.199, 6.327, 22.456], [9.388, 5.116, 19.951], [7.309, 0.868, 22.925], [0.697, 2.739, 20.194], [3.592, 4.936, 23.548], [6.66, 6.299, 18.221], [0.549, 10.101, 20.239], [6.096, 7.945, 14.334], [0.605, 8.219, 18.435], [2.749, 3.013, 23.717], [3.445, 3.076, 20.21], [0.267, 4.854, 18.155], [3.207, 6.695, 19.852], [4.822, 6.765, 23.83], [2.003, 1.144, 22.125], [0.956, 6.463, 22.285], [7.123, 2.867, 18.152], [7.511, 1.456, 19.804], [5.281, 4.292, 24.334], [2.64, 1.314, 18.56], [1.776, 9.911, 18.512], [6.189, 8.454, 18.456], [9.644, 8.144, 19.926], [6.11, 2.806, 23.415], [3.214, 7.92, 15.054], [9.161, 4.01, 15.389], [0.727, 8.178, 15.145], [9.578, 4.968, 16.834], [1.148, 2.609, 16.639], [5.849, 4.314, 18.796], [4.33, 8.114, 16.416], [2.887, 4.732, 18.356], [8.57, 0.13, 15.879], [9.69, 6.627, 16.371], [1.961, 7.04, 14.985], [7.496, 6.393, 12.414], [1.882, 6.327, 16.361], [7.368, 6.813, 14.068], [8.905, 7.675, 14.288], [-0.007, 0.921, 18.015], [7.737, 0.89, 17.168], [7.651, 4.009, 15.048], [1.706, 6.226, 13.807], [6.892, 3.088, 15.981], [0.598, 1.187, 16.553], [1.605, 0.059, 16.46], [8.576, 6.876, 18.832], [9.759, 7.869, 15.525]]}, "run_times": ["melt and quench of 2 cells with the learned potential PET-MAD, 64 runs (168 atoms): 2,604 to 7,128 s each on 4 vCPUs (AMD EPYC, Intel Xeon).", "r²SCAN relaxation, 127 runs (168 atoms): 114 to 1,436 s each on 16 vCPUs (AMD EPYC, Intel Xeon).", "HSE06 single point, 4 runs (168 atoms): 409 to 771 s each on 16 vCPUs (AMD EPYC, Intel Xeon)."]}